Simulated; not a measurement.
{"formula": "YMoB4", "space_group": "Pbam", "property": "orbital make-up of the electronic states", "method": {"name": "r²SCAN, with Löwdin's projections of the states", "program": "our DFT code", "known_error": "In our tests on 61 crystals, our DFT code and VASP agreed within 0.05 eV on a centre and 1 point on a share nine times in ten, but another choice of orbitals often changes a share by 10 to 60% of itself, and typically moves a centre by 0.1 eV, or by 0.3 for an early metal's d and 0.7 for a metal's p."}, "notes": ["Our DFT code projects the states on free atoms' orbitals, made orthogonal by Löwdin's method, and our own script averages over energy, so counts and shares are approximate.", "A shell's centre is the mean energy of the middle 80% of its filled states, over all its element's atoms, and its marks are the means around their 10% and 90% points. Its count includes its share of the bonds, so a formally empty shell has one too.", "Energies are from the valence-band top, and states are counted down to −17 eV. A shell may have gaps between its marks, so its centre is a mean and needn't be a level. Weight in a distant band can pull a mark far out, and the centre too.", "The shares of the highest filled and the lowest empty state are means over any states that are degenerate with them. Those within 0.3 eV can differ, since a flatter band nearby can outweigh that state.", "The rest of the states lies in shells that aren't named, such as most elements' outer s, or in no orbital, as between the atoms. Most metals' empty p shells aren't projected on, so their neighbours' counts and shares take in part of that weight.", "The d shell of Y is wide enough to take in part of the neighbours' states, so its weight in the filled states can be too high.", "The remaining notes are on the crystal's structure and ground state.", "In an intermetallic compound, boride, carbide or silicide of a transition metal, the gap in r²SCAN can be too wide as well as too narrow."], "structure": {"cell": {"a": 6.024, "b": 11.638, "c": 3.623}, "sites": [["Y", "4g", 0.1272, 0.1496, 0], ["Mo", "4g", 0.1285, 0.417, 0], ["B", "4h", 0.024, 0.6932, 0.5], ["B", "4h", 0.1138, 0.5473, 0.5], ["B", "4h", 0.1339, 0.9681, 0.5], ["B", "4h", 0.214, 0.8142, 0.5]], "relaxed_in": "r²SCAN", "starting_structure": "a measured one from the Crystallography Open Database"}, "values": {"filled_shells": {"Y 4d": {"electrons_per_atom": 2.0, "centre_eV": -3.55, "lower_mark_eV": -9.2, "upper_mark_eV": -0.9}, "Mo 4d": {"electrons_per_atom": 5.0, "centre_eV": -3.06, "lower_mark_eV": -7.6, "upper_mark_eV": -0.6}, "B 2p": {"electrons_per_atom": 2.5, "centre_eV": -4.18, "lower_mark_eV": -8.9, "upper_mark_eV": -1.5}}, "shares_within_0.3_eV_of_the_valence_band_top_percent": {"Mo 4d": 55, "B 2p": 29, "Y 4d": 9, "the rest": 7}, "shares_within_0.3_eV_of_the_conduction_band_bottom_percent": {"Mo 4d": 45, "Y 4d": 26, "B 2p": 24, "the rest": 5}, "shares_of_the_highest_filled_state_percent": {"Mo 4d": 57, "B 2p": 29, "Y 4d": 3, "the rest": 11}, "shares_of_the_lowest_empty_state_percent": {"Mo 4d": 37, "Y 4d": 36, "B 2p": 22, "the rest": 4}}, "ground_state": {"method": "r²SCAN", "program": "our DFT code", "energy_above_hull_meV_per_atom": 0, "magnetic_order": "none"}, "run_times": {"this_property": ["Our DFT code, r²SCAN single point with density of states (24 atoms, 120 k-points, 675-point k-mesh for the density of states): 17 s on 16 vCPUs (AMD EPYC)."]}}